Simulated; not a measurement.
{"formula": "PdCu14As", "space_group": "Amm2", "property": "electric field gradients and quadrupole couplings", "method": {"name": "r²SCAN", "program": "dft", "known_error": "In our tests on 74 crystals, 83 quadrupole couplings of various elements lay typically 10% from the measured ones, and within 25% four times in five, though small ones can be far off."}, "caution": "Some of these results are doubtful; see the notes after them.", "structure": {"cell": {"a": 8.405, "b": 5.108, "c": 8.942}, "sites": [["Pd", "2a", 0, 0, 0], ["Cu", "2b", 0.5, 0, 0.1737], ["Cu", "2b", 0.5, 0, 0.6723], ["Cu", "4c", 0.2526, 0, 0.336], ["Cu", "4c", 0.2583, 0, 0.836], ["Cu", "4d", 0, 0.249, 0.7497], ["Cu", "4e", 0.5, 0.2481, 0.4222], ["Cu", "8f", 0.259, 0.2497, 0.0895], ["As", "2a", 0, 0, 0.4994]], "relaxed_in": "r²SCAN", "starting_structure": "a calculated one from the Alexandria database"}, "values": {"sites": null}, "ground_state": {"method": "r²SCAN", "program": "dft", "energy_above_hull_meV_per_atom": 43, "magnetic_order": "none"}, "notes_on_the_results": {"notes": ["The gradients are for atoms at rest. Vzz is the tensor's principal value of largest size, in 10²¹ V/m², and η its asymmetry. C_Q is the size of eQVzz/h, for ⁶³Cu, which has spin 3/2 and Q = −220 mb (Stone, IAEA, INDC(NDS)-0833, 2021). A site's number counts its element's sites in the structure's order. None is given as a value, since a gradient at Cu didn't settle.", "At Cu1, Vzz = −0.52 along a and η = 0.90, so ⁶³Cu has C_Q = 2.74 MHz and its NQR line at 1.55 MHz. A coarser mesh of k-points changes it by 21%.", "The gradient at Cu2 didn't settle, since its Vzz of about −0.48 changes by 0.12 on a coarser mesh of k-points.", "At Cu3, Vzz = −1.30 at 88° to its shortest bond (to Cu) and η = 0.86, so ⁶³Cu has C_Q = 6.94 MHz and its NQR line at 3.87 MHz. A coarser mesh of k-points changes it by 8%.", "At Cu4, Vzz = −0.87 along its bonds to Cu and Pd and η = 0.83, so ⁶³Cu has C_Q = 4.62 MHz and its NQR line at 2.56 MHz. A coarser mesh of k-points changes it by 13%.", "At Cu5, Vzz = −3.77 at 38° to its shortest bond (to Cu) and η = 0.56, so ⁶³Cu has C_Q = 20.1 MHz and its NQR line at 10.5 MHz.", "The gradient at Cu6 didn't settle, since its Vzz of about +0.31 changes by 0.11 on a coarser mesh of k-points.", "At Cu7, Vzz = −1.66 at 27° to its shortest bond (to Cu) and η = 0.87, so ⁶³Cu has C_Q = 8.86 MHz and its NQR line at 4.95 MHz. A coarser mesh of k-points changes it by 5%.", "By Löwdin's projections, Cu3's d orbitals hold 9.79 electrons, and dxy + dx²−y² − (dxz + dyz)/2 − dz² is −0.01, with z along the axis of Vzz; Cu5's d orbitals hold 9.78 electrons, and dxy + dx²−y² − (dxz + dyz)/2 − dz² is −0.02, with z along the axis of Vzz; Cu7's d orbitals hold 9.80 electrons, and dxy + dx²−y² − (dxz + dyz)/2 − dz² is −0.01, with z along the axis of Vzz. These counts move charge from anions to cations, so they compare only between sites with like neighbours, and to about 0.03 electron. A positive imbalance makes Vzz more positive, but uneven p orbitals, which aren't counted, often outweigh it.", "Vzz at other sites: Pd +5.32, As +0.72. Vzz at Pd is unsure, since it's what is left of large parts that cancel, on which our codes have disagreed.", "At another element's site that isn't called unsure, a coarser mesh of k-points may change the gradient by up to a quarter, or by 0.04 × 10²¹ V/m² where it is small."]}, "run_times": {"this_property": ["r²SCAN single point with electric field gradients, 2 runs (16 atoms): 60 s (500 k-points) and 84 s (1,080 k-points) on 16 vCPUs (Intel Xeon).", "r²SCAN single point (16 atoms, 1,080 k-points): 2.3 min on 16 vCPUs (Intel Xeon).", "Together these used 75 vCPU-minutes."]}}